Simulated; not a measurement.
{"formula": "KYGeS3", "space_group": "P2_1/m", "property": "band gap", "method": {"name": "HSE06, without phonons or spin–orbit coupling, but for the values that name the coupling", "program": "dft", "known_error": "In our tests on 150 semiconductors to which it gave 1 to 4 eV, HSE06 missed the measured gap by 0.3 eV on average, and was up to about 1 eV too narrow in ionic ones."}, "notes": ["HSE06's band edges were sought on its k-mesh, at points where the ground state's bands lie at or near their edges, and where its own levels pointed to a narrower gap. So a place that symmetry doesn't fix is usually taken from those bands, and is only rough.", "Coordinates of k are in the reciprocal axes of the conventional cell."], "structure": {"cell": {"a": 8.109, "b": 3.867, "c": 10.561, "beta": 107.65}, "sites": [["K", "2e", 0.2385, 0.25, 0.2801], ["Y", "2e", 0.6418, 0.25, 0.154], ["Ge", "2e", 0.1331, 0.25, 0.5598], ["S", "2e", 0.1037, 0.25, 0.771], ["S", "2e", 0.6024, 0.25, 0.8913], ["S", "2e", 0.6655, 0.25, 0.4205]], "relaxed_in": "r²SCAN+rVV10", "starting_structure": "a calculated one from the Open Quantum Materials Database"}, "values": {"band_gap_eV": 1.72, "gap_type": "indirect", "valence_top_at": "near k = (0.5, 0.11, −0.5)", "conduction_bottom_at": "Γ", "least_direct_gap_eV": 1.84, "least_direct_gap_at": "Γ", "band_gap_with_spin_orbit_eV": 1.72}, "ground_state": {"method": "r²SCAN+rVV10", "program": "dft", "energy_above_hull_meV_per_atom": 62, "band_gap_eV": 1.35, "magnetic_order": "none"}, "notes_on_the_results": {"notes": ["Spin–orbit coupling doesn't change the gap in r²SCAN on this structure, and so is taken not to change HSE06's."]}, "run_times": {"this_property": ["HSE06 single point with band energies (12 atoms, 48 k-points, bands at 3 k-points): 16 s on 16 vCPUs (AMD EPYC).", "r²SCAN single point, 2 runs (12 atoms): 9 s (30 k-points) and 9 s (120 k-points) on 4 vCPUs.", "r²SCAN single point with band energies (12 atoms, 30 k-points, bands at 69 k-points): 4 s on 16 vCPUs (AMD EPYC).", "r²SCAN single point with band energies, 2 runs (12 atoms, 30 k-points): 6 s (bands at 15 k-points) and 8 s (bands at 34 k-points) on 4 vCPUs (AMD EPYC).", "r²SCAN+SOC single point with band energies (12 atoms, 30 k-points, with a search for the band edges over many further k-points): 9 s on 16 vCPUs (AMD EPYC).", "Together these used 9.9 vCPU-minutes.", "Of these, the runs added for a study of the band edges with spin–orbit coupling (methods run: r²SCAN, r²SCAN+SOC) used 5.6 vCPU-minutes.", "A calculation may also rest on runs that weren't added for it."]}}